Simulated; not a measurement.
{"formula": "MgGa2Te2Se2", "space_group": "C2", "property": "electronic permittivity and Born charges", "method": {"name": "HSE06 perturbation theory, with the ions held, on the structure from r²SCAN+rVV10", "program": "dft", "known_error": "In our tests of HSE06 on 19 crystals without moments, the electronic permittivity was typically 2% from the measured one, and at worst 35% too low."}, "notes": ["The indices and the reflectance, at normal incidence, hold well below the gap and above the vibrations, and the polarisability is by Clausius and Mossotti's relation. A single permittivity is a mean over directions, and the single index and the reflectance follow from the mean electronic permittivity. The principal indices are listed lowest first, and the birefringence is their spread.", "Tensors have x along a and y in the plane of a and b, and a Born tensor is that of the atom at its site's listed position, with a row for each direction of the field. An element's sites are numbered in the structure's order.", "The structure's stability wasn't tested in HSE06.", "The values leave out spin–orbit coupling.", "The remaining notes are on the crystal's structure and ground state.", "The gap in r²SCAN+rVV10 is typically 20 to 30% too narrow, by our tests.", "With spin–orbit coupling a gap in r²SCAN+rVV10 is usually too narrow, so it needn't be nearer the real one than the gap without."], "structure": {"cell": {"a": 8.324, "b": 11.135, "c": 5.902, "beta": 133.15}, "sites": [["Mg", "2a", 0, 0, 0], ["Ga", "2a", 0, 0.5105, 0], ["Ga", "2b", 0, 0.2707, 0.5], ["Te", "4c", 0.2234, 0.6514, 0.4845], ["Se", "4c", 0.2292, 0.379, 0.991]], "relaxed_in": "r²SCAN+rVV10", "starting_structure": "a calculated one, made by putting other elements into a structure from the Materials Project or the Crystallography Open Database and relaxing it with the learned potential PET-OMat"}, "values": {"electronic_permittivity": 6.63, "refractive_index": 2.57, "principal_refractive_indices": [2.548, 2.585, 2.59], "birefringence": 0.043, "reflectance_below_the_gap": 0.194, "electronic_polarisability_Å3_per_formula_unit": 31.1, "electronic_permittivity_tensor": [[6.7, 0, -0.05], [0, 6.68, 0], [-0.05, 0, 6.51]], "born_charges_e": [{"site": "Mg", "mean": 2.08, "tensor": [[2.19, 0, -0.23], [0, 1.85, 0], [0.48, 0, 2.21]]}, {"site": "Ga1", "mean": 2.61, "tensor": [[2.46, 0, 0.56], [0, 2.81, 0], [-0.68, 0, 2.57]]}, {"site": "Ga2", "mean": 2.55, "tensor": [[2.5, 0, -0.4], [0, 2.7, 0], [0.5, 0, 2.46]]}, {"site": "Te", "mean": -1.58, "tensor": [[-1.26, -0.7, -0.16], [-0.45, -1.58, 0.02], [-0.3, 0.03, -1.89]]}, {"site": "Se", "mean": -2.05, "tensor": [[-2.31, 0.15, 0.2], [0.2, -2.1, -0.65], [0.15, -0.49, -1.73]]}]}, "ground_state": {"method": "r²SCAN+rVV10", "program": "dft", "energy_above_hull_meV_per_atom": 36, "magnetic_order": "none"}, "run_times": {"this_property": ["HSE06 single point (7 atoms, 3×3×3 k-mesh): 17 s on 16 vCPUs (Intel Xeon).", "HSE06 DFPT permittivity and Born charges with their ground state (7 atoms, 3×3×3 k-mesh, further k-points of its own for the field's response): 14 min on 16 vCPUs (Intel Xeon).", "Together these used 3.7 vCPU-hours."]}}